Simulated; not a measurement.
{"material": "amorphous NbYO₄ on GaN", "family": "amorphous insulators on GaN and silicon carbide", "design": {"channel": "GaN", "host": "Y", "guest": "Nb", "share": 0.5, "nitrogen": 0}, "what": "one cell of amorphous NbYO₄", "formula": "Nb16Y16O64", "method": "Quenched from the melt with the learned potential PET-MAD, which also gave the vibrations, and relaxed with its cell in r²SCAN (our DFT code). The gap with vibrations is from one snapshot, so its difference from the gap at rest is noisy. A gap is at Γ. It passes over one filled level for every 20 anions, and up to as many empty ones that are spread over fewer than ten atoms. Our DFT code is version 0.2.0, and VASP is version 6.6.1, in our patched build r10. PET-MAD gives forces in two ways, as the gradient of its energy and by a quicker direct prediction, which needn't agree with it. This cell was quenched with the gradient, and the glasses in the method's own check against measurements with the direct forces. The optical permittivity is from r²SCAN in VASP.", "check_against_measurements": {"summary": "Barriers for holes were compared with 18 photoemission values from three groups, mostly of simple oxides on GaN. A change of insulator within one group's values was 0.63 eV off, against 1.03 eV for predicting no change, but among the metal oxides alone it was hardly better than predicting no change. Barriers for electrons failed the same check (1.6 eV off, no better than no change), and oxynitrides, the interface's own dipole and the other properties are unchecked.", "properties": {"barrier for holes": {"bar": "missed, with an error in a change of 0.63 eV, where 0.5 was allowed and predicting no change gives 1.03", "least_change_taken_as_resolved": "0.65 eV"}}, "failed": {"barrier for electrons": "an error in a change of 1.63 eV, against a bar of 0.50 and 1.60 for predicting no change"}}, "known_limit": "Against 12 measured cases on GaN and SiC, ten of this method's conduction edges were within about 0.8 eV, as often high as low. MgO's was about 3 eV too low, and that of an oxide of Al and Ti 1.5 eV too high. So a change in the barrier for electrons between insulators was no better than predicting none.", "caveats": ["By our own rule, a cell is partly crystallised if its cations' strongest Bragg peak is over half a perfect crystal's. Glassy ones have 0.15 to 0.4 of it, and some lie between.", "The hybrid's gaps of these glasses can miss those of real films by about 2 eV either way. Silica's is 9.9 eV against a measured 8.9 (Afanas'ev and Stesmans, 2000), and MgO's barriers on GaN are 2.3 eV for holes and 0.1 for electrons, against a measured 1.2 and 2.8 (Supardan and colleagues, 2019)."], "quench_ps": 13.8, "partly_crystallised": false, "density_g_cm3": 4.779, "optical_permittivity_zz": 4.076, "gap_ev": {"r2scan": 3.731, "hse06": 4.789, "dielectric_dependent_pbe0": 5.516, "dielectric_dependent_pbe0_with_vibrations": 5.204}, "cations": {"Nb": {"anions_around": 5.562, "median_bond_angstrom": 1.959}, "Y": {"anions_around": 7.188, "median_bond_angstrom": 2.331}}, "largest_force_left_ev_angstrom": 0.054, "structure_from_learned_potential": {"lattice_angstrom": [[11.199, 0.0, 0.0], [0.0, 11.199, 0.0], [0.0, 0.0, 11.199]], "sites_fractional": [["Nb", 0.5679, 0.6964, 0.8164], ["O", 0.6197, 0.0944, 0.8671], ["Nb", 0.25, 0.6214, 0.6838], ["O", 0.1201, 0.5739, 0.5912], ["O", 0.0176, 0.4532, 0.4249], ["O", 0.0917, 0.3396, 0.232], ["Nb", 0.5063, 0.6678, 0.5241], ["Nb", 0.3407, 0.8727, 0.6013], ["Y", 0.0205, 0.7472, 0.7866], ["Nb", 0.1153, 0.282, 0.3972], ["Y", 0.8204, 0.8364, 0.0015], ["Y", 0.8009, 0.1612, 0.8303], ["Y", 0.6631, 0.3978, 0.6713], ["O", 0.3345, 0.526, 0.01], ["O", 0.711, 0.7673, 0.8556], ["O", 0.9203, 0.2446, 0.4144], ["O", 0.9088, 0.8303, 0.6462], ["O", 0.1046, 0.099, 0.4013], ["Nb", 0.0529, 0.043, 0.8555], ["O", 0.8949, 0.9858, 0.8909], ["O", 0.5722, 0.6784, 0.3783], ["O", 0.9505, 0.3499, 0.6778], ["O", 0.1731, 0.1026, 0.9687], ["O", 0.4965, 0.7046, 0.962], ["O", 0.0177, 0.6188, 0.2266], ["O", 0.3086, 0.2911, 0.047], ["Nb", 0.2639, 0.0485, 0.3319], ["O", 0.7519, 0.1846, 0.0293], ["O", 0.3432, 0.4883, 0.6963], ["Y", 0.532, 0.1091, 0.6871], ["O", 0.4398, 0.0248, 0.0044], ["O", 0.2641, 0.598, 0.2171], ["O", 0.4379, 0.0275, 0.32], ["O", 0.9282, 0.5783, 0.7288], ["O", 0.5307, 0.4991, 0.5316], ["Nb", 0.1704, 0.2794, 0.9589], ["O", 0.8605, 0.0133, 0.5123], ["O", 0.7381, 0.2013, 0.6404], ["O", 0.7598, 0.8168, 0.4148], ["O", 0.4585, 0.7971, 0.1915], ["Y", 0.0479, 0.9435, 0.5252], ["O", 0.2506, 0.4278, 0.3937], ["O", 0.1734, 0.6262, 0.8298], ["O", 0.4733, 0.3425, 0.3388], ["Nb", 0.5899, 0.0736, 0.04], ["O", 0.2727, 0.2144, 0.3102], ["O", 0.0879, 0.4279, 0.9901], ["Nb", 0.9468, 0.4804, 0.5862], ["O", 0.1894, 0.8031, 0.6568], ["O", 0.5561, 0.1714, 0.1773], ["Y", 0.3674, 0.349, 0.5413], ["O", 0.8662, 0.8257, 0.1892], ["O", 0.0648, 0.0449, 0.6942], ["O", 0.6455, 0.7174, 0.6252], ["O", 0.4946, 0.5379, 0.1982], ["O", 0.7885, 0.4848, 0.5399], ["O", 0.6631, 0.9388, 0.1016], ["Nb", 0.7136, 0.3472, 0.0469], ["O", 0.801, 0.5851, 0.3095], ["O", 0.7573, 0.3511, 0.8499], ["O", 0.6731, 0.0707, 0.3785], ["O", 0.7306, 0.3658, 0.2147], ["Y", 0.5819, 0.8816, 0.3107], ["O", 0.2483, 0.9364, 0.471], ["Y", 0.2728, 0.9371, 0.0229], ["Y", 0.4133, 0.4044, 0.8778], ["Y", 0.33, 0.4019, 0.2104], ["O", 0.4809, 0.8551, 0.5029], ["Nb", 0.5356, 0.1839, 0.3542], ["O", 0.242, 0.3087, 0.8202], ["O", 0.1845, 0.2789, 0.5464], ["Nb", 0.4049, 0.6582, 0.1166], ["O", 0.3741, 0.9917, 0.7031], ["Nb", 0.7584, 0.8523, 0.5803], ["Nb", 0.8985, 0.7216, 0.3074], ["O", 0.9947, 0.2178, 0.8864], ["O", 0.4988, 0.3, 0.7118], ["Y", 0.1643, 0.602, 0.3863], ["O", 0.6645, 0.2846, 0.4356], ["O", 0.2673, 0.7523, 0.0456], ["O", 0.4208, 0.7323, 0.7074], ["O", 0.9644, 0.7058, 0.9639], ["O", 0.1242, 0.8951, 0.8888], ["O", 0.4549, 0.168, 0.5059], ["Y", 0.6275, 0.4786, 0.3426], ["O", 0.8477, 0.456, 0.0425], ["O", 0.3302, 0.6683, 0.509], ["O", 0.579, 0.5345, 0.7984], ["Y", 0.1357, 0.6163, 0.0442], ["Y", 0.9221, 0.4369, 0.2335], ["Nb", 0.7908, 0.1647, 0.4778], ["O", 0.6661, 0.9664, 0.6472], ["O", 0.2102, 0.9739, 0.2018], ["O", 0.5597, 0.3725, 0.0047], ["O", 0.02, 0.7656, 0.4188], ["Y", 0.9345, 0.4359, 0.8671]]}, "structure_after_r2scan": {"lattice_angstrom": [[10.973, -0.047, 0.172], [-0.047, 11.376, -0.046], [0.172, -0.046, 10.951]], "sites_fractional": [["Nb", 0.5759, 0.6932, 0.8061], ["O", 0.6174, 0.096, 0.8626], ["Nb", 0.241, 0.6142, 0.681], ["O", 0.1179, 0.564, 0.5795], ["O", 0.0187, 0.4451, 0.4025], ["O", 0.0735, 0.2928, 0.196], ["Nb", 0.5064, 0.6624, 0.516], ["Nb", 0.3412, 0.8662, 0.6104], ["Y", 0.0041, 0.7431, 0.7967], ["Nb", 0.1191, 0.2751, 0.3828], ["Y", 0.7848, 0.8282, 0.0014], ["Y", 0.8028, 0.1614, 0.8257], ["Y", 0.6578, 0.3925, 0.6759], ["O", 0.3496, 0.5327, 0.0027], ["O", 0.7306, 0.7788, 0.806], ["O", 0.9307, 0.2357, 0.4175], ["O", 0.9199, 0.8397, 0.6534], ["O", 0.111, 0.0938, 0.4001], ["Nb", 0.0419, 0.0427, 0.8766], ["O", 0.8807, 0.9859, 0.9092], ["O", 0.5858, 0.6705, 0.3726], ["O", 0.9547, 0.3411, 0.6659], ["O", 0.1598, 0.1033, 0.9944], ["O", 0.5649, 0.7189, 0.9758], ["O", 0.0289, 0.6367, 0.2194], ["O", 0.3026, 0.2917, 0.0493], ["Nb", 0.275, 0.0427, 0.3328], ["O", 0.7405, 0.1977, 0.0245], ["O", 0.3282, 0.4795, 0.6935], ["Y", 0.5253, 0.1104, 0.687], ["O", 0.4269, 0.0529, 0.004], ["O", 0.2857, 0.6077, 0.2117], ["O", 0.452, 0.0234, 0.3204], ["O", 0.9261, 0.5665, 0.7208], ["O", 0.5278, 0.4972, 0.5343], ["Nb", 0.1384, 0.2766, 0.0192], ["O", 0.8601, 0.0135, 0.5205], ["O", 0.7276, 0.1977, 0.6395], ["O", 0.7692, 0.8082, 0.4391], ["O", 0.4729, 0.7938, 0.2048], ["Y", 0.0494, 0.949, 0.5353], ["O", 0.2471, 0.4202, 0.3627], ["O", 0.1525, 0.6135, 0.8301], ["O", 0.4804, 0.3481, 0.3465], ["Nb", 0.5833, 0.0909, 0.0388], ["O", 0.2818, 0.2055, 0.2989], ["O", 0.0704, 0.4497, 0.0378], ["Nb", 0.9456, 0.4697, 0.5746], ["O", 0.1875, 0.7933, 0.6643], ["O", 0.5449, 0.1928, 0.1773], ["Y", 0.368, 0.3521, 0.5296], ["O", 0.8108, 0.8183, 0.2034], ["O", 0.0489, 0.0587, 0.7114], ["O", 0.6418, 0.704, 0.6216], ["O", 0.523, 0.5415, 0.1842], ["O", 0.7831, 0.4707, 0.5327], ["O", 0.6488, 0.9569, 0.1021], ["Nb", 0.7061, 0.3606, 0.0304], ["O", 0.8193, 0.5832, 0.3174], ["O", 0.7618, 0.3489, 0.8424], ["O", 0.6808, 0.0715, 0.3695], ["O", 0.7423, 0.3743, 0.2015], ["Y", 0.6117, 0.8823, 0.3087], ["O", 0.2569, 0.9442, 0.4856], ["Y", 0.2747, 0.9398, 0.0173], ["Y", 0.3784, 0.3907, 0.8761], ["Y", 0.3688, 0.4092, 0.1938], ["O", 0.4833, 0.8444, 0.5072], ["Nb", 0.5392, 0.1844, 0.3528], ["O", 0.1755, 0.3442, 0.8649], ["O", 0.1781, 0.2824, 0.5347], ["Nb", 0.4338, 0.6668, 0.1111], ["O", 0.3751, 0.9803, 0.7194], ["Nb", 0.7574, 0.8454, 0.608], ["Nb", 0.8976, 0.7268, 0.3095], ["O", 0.9803, 0.2178, 0.9173], ["O", 0.4835, 0.2982, 0.7123], ["Y", 0.1676, 0.6006, 0.375], ["O", 0.6696, 0.2792, 0.4315], ["O", 0.3056, 0.7564, 0.0217], ["O", 0.4186, 0.7203, 0.7181], ["O", 0.9497, 0.7265, 0.9793], ["O", 0.1201, 0.8979, 0.8927], ["O", 0.4447, 0.1698, 0.5041], ["Y", 0.6486, 0.472, 0.3497], ["O", 0.8365, 0.4751, 0.0162], ["O", 0.3263, 0.6627, 0.5073], ["O", 0.5826, 0.5363, 0.7995], ["Y", 0.1557, 0.6281, 0.0437], ["Y", 0.9356, 0.4495, 0.1983], ["Nb", 0.7952, 0.1584, 0.4768], ["O", 0.6558, 0.9635, 0.6482], ["O", 0.2221, 0.953, 0.2095], ["O", 0.5442, 0.3673, 0.9959], ["O", 0.0229, 0.7746, 0.4164], ["Y", 0.9643, 0.4249, 0.8604]]}, "run_times": ["r²SCAN and HSE06 on the channel's crystal in our DFT code (4 atoms): 11 s on 16 vCPUs (Intel Xeon).", "melt and quench of the insulator on the channel with PET-MAD, 10 runs (279 atoms): 805 to 2,415 s each on 16 vCPUs (AMD EPYC, Intel Xeon).", "r²SCAN relaxation of the stack in our DFT code, 10 runs (369 atoms): 397 to 847 s each on 16 vCPUs (AMD EPYC, Intel Xeon).", "melt, quench and vibrations of the glass with PET-MAD, on its energy's gradient, 6 runs (96 atoms): 2,580 to 2,830 s each on 4 vCPUs (AMD EPYC).", "r²SCAN relaxation of the glass in our DFT code, 6 runs (96 atoms): 175 to 1,044 s each on 16 vCPUs (AMD EPYC, Intel Xeon).", "levels of the glass in our DFT code, once with HSE06 and twice with dielectric-dependent PBE0, 6 runs (96 atoms): 197 to 313 s each on 16 vCPUs (AMD EPYC)."]}